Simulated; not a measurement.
{"formula": "LaTaVGe2", "space_group": "I-4m2", "property": "orbital make-up of the electronic states", "method": {"name": "r²SCAN, with Löwdin's projections of the states", "program": "our DFT code", "known_error": "In our tests on 61 crystals, our DFT code and VASP agreed within 0.05 eV on a centre and 1 point on a share nine times in ten, but another choice of orbitals often changes a share by 10 to 60% of itself, and typically moves a centre by 0.1 eV, or by 0.3 for an early metal's d and 0.7 for a metal's p."}, "notes": ["Our DFT code projects the states on free atoms' orbitals, made orthogonal by Löwdin's method, and our own script averages over energy, so counts and shares are approximate.", "A shell's centre is the mean energy of the middle 80% of its filled states, over all its element's atoms, and its marks are the means around their 10% and 90% points. Its count includes its share of the bonds, so a formally empty shell has one too.", "Energies are from the Fermi level, and states are counted down to −12 eV, or −17 for La 5d, Ta 5d, V 3d, Ge 4s and Ge 4p. A shell may have gaps between its marks, so its centre is a mean and needn't be a level. Weight in a distant band can pull a mark far out, and the centre too.", "Densities of states are of both spins, and are converged to about 5%, except beside narrow peaks and in dips. Those at the Fermi level are averaged over about 0.1 eV, so beside a steep edge they take in its tail.", "The rest of the states lies in shells that aren't named, such as most elements' outer s, or in no orbital, as between the atoms. Most metals' empty p shells aren't projected on, so their neighbours' counts and shares take in part of that weight.", "The d shell of La is wide enough to take in part of the neighbours' states, so its weight in the filled states and at the Fermi level can be too high.", "The f shell of La is empty in the free atom, so its count is mixed in from other states, and its weight in the filled states and at the Fermi level depends much on the projection.", "These states are calculated without spin–orbit coupling, which would split Ta 5d."], "caution": "The crystal's structure or ground state is in some doubt; see the notes after the results.", "structure": {"cell": {"a": 4.081, "c": 12.009}, "sites": [["La", "2a", 0, 0, 0], ["Ta", "2c", 0, 0.5, 0.25], ["V", "2d", 0, 0.5, 0.75], ["Ge", "4e", 0, 0, 0.3872]], "relaxed_in": "r²SCAN", "starting_structure": "a calculated one from the Alexandria database"}, "values": {"filled_shells": {"La 5d": {"electrons_per_atom": 2.2, "centre_eV": -2.58, "lower_mark_eV": -8.0, "upper_mark_eV": -0.6}, "La 4f": {"electrons_per_atom": 0.2, "centre_eV": -1.65, "lower_mark_eV": -5.1, "upper_mark_eV": -0.3}, "Ta 5d": {"electrons_per_atom": 4.1, "centre_eV": -1.87, "lower_mark_eV": -5.2, "upper_mark_eV": -0.4}, "V 3d": {"electrons_per_atom": 3.9, "centre_eV": -1.32, "lower_mark_eV": -3.4, "upper_mark_eV": -0.3}, "Ge 4s": {"electrons_per_atom": 1.3, "centre_eV": -8.9, "lower_mark_eV": -9.9, "upper_mark_eV": -6.2}, "Ge 4p": {"electrons_per_atom": 3.0, "centre_eV": -2.8, "lower_mark_eV": -5.3, "upper_mark_eV": -1.2}}, "states_at_the_fermi_level_per_eV_per_atom": 0.47, "mean_states_per_eV_per_atom_in_ranges_from_the_fermi_level": {"−1.5 to 0 eV": 0.82, "−0.3 to 0 eV": 0.61, "0 to 0.3 eV": 0.25, "0 to 1.5 eV": 0.63}, "shares_at_the_fermi_level_percent": {"V 3d": 34, "Ta 5d": 33, "La 5d": 18, "Ge 4p": 8, "La 4f": 2, "the rest": 4}, "states_at_the_fermi_level_per_eV_per_atom_of_its_element": {"La 5d": 0.43, "La 4f": 0.055, "Ta 5d": 0.78, "V 3d": 0.79, "Ge 4s": 0.004, "Ge 4p": 0.091}}, "ground_state": {"method": "r²SCAN", "program": "our DFT code", "energy_above_hull_meV_per_atom": 90, "magnetic_order": "antiferromagnetic"}, "notes_on_the_results": {"notes": ["Within 1.5 eV of the Fermi level the density of states, per eV and atom and averaged over about 0.1 eV, is highest (1.11) at the upper end of that range. Within 1.5 eV of the Fermi level it is lowest (0.21) at +0.15 eV.", "The remaining notes are on the crystal's structure and ground state.", "Only some starts reach its moments, and DFT often gives such a metal moments that the real one lacks, so this one's may not be real."]}, "run_times": {"this_property": ["Our DFT code, r²SCAN single point with density of states (10 atoms, 294 k-points, 2,028-point k-mesh for the density of states, spin-polarised): 2.7 min on 16 vCPUs (AMD EPYC)."]}}